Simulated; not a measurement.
{"title": "A matched pair for the selective deposition of Ru: Ru(tmm)(CO)₃, with pyrrole as the inhibitor, on TiN(100) and on SiO₂", "precursor": "Ru(tmm)(CO)₃ [tricarbonyl(trimethylenemethane)ruthenium]", "inhibitor": "pyrrole", "co-reactant": "H₂ [hydrogen]", "series": ["Selective deposition: each precursor, after pyrrole, on two surfaces. The first is bare TiN(100), and the second is amorphous SiO₂ with 4.1 OH per nm²", "Selective deposition: Ru(tmm)(CO)₃ [tricarbonyl(trimethylenemethane)ruthenium], after each inhibitor, on two surfaces. The first is bare TiN(100), and the second is amorphous SiO₂ with 4.1 OH per nm²"], "method": "Plane-wave PAW DFT, on periodic slabs. Learned potentials quenched any glass and proposed the poses and paths, and r²SCAN+rVV10 refined the lowest, so it gives the structures, bond lengths and charges. The other functionals' energies are single points on those structures, with hybrids only where the slab has a gap. A lower pose or path may exist, and only a few sorts of first reaction were searched. On a layer those were up to three sorts at what is left of the surface, and one attack on the inhibitor.", "known_errors": "Such calculations failed our test of whether they predict a measured selectivity. A kinetic rule, which we fixed beforehand, turned their energies into a call of growth on one surface, on the other, or with no selectivity. It was right for 22 of 50 published cases (44%), where always saying “no selectivity” is right for 25. Of the 25 selective cases it got 6 and had 3 backwards, and it called 9 of the other 25 selective. Where all the functionals agreed it was right for 19 of 38. On 24 further cases it got 11, as does that same guess. This tests the slabs, the energies and that rule together, and says nothing of any one energy's accuracy. The simpler comparisons of rates that are given here weren't tested themselves, and neither they nor the methods' agreement should be read as a forecast of whether or where a film grows. Each surface is one small, ideal patch, which is taken to stay as it is. A rate is that of the most reactive site that was found, however scarce, so a face with few such sites can seem as reactive as one with many. Steps, grain boundaries, dirt, later reactions, the precursor's decomposition in the gas and the growth of nuclei are left out, so a ratio of first steps' rates isn't a film's selectivity. This method's transition states missed our check against measurements: r²SCAN+rVV10 put 18 of 19, mostly of small molecules on silicon and metals, lower against the gas than experiments do, and was off by 0.38 eV on average (76% of their mean size, or 3.7 decades in a rate at 250 °C), and rev-vdW-DF2 by 0.30 eV (59%). A second check judged r²SCAN+rVV10's mean errors by pass marks that we fixed beforehand. Its measurements are mostly of small molecules, and its desorptions mostly of weakly bound ones, near 200 K. The 55 free-energy barriers to desorption from metals were 22% off, mostly too high, which passes, but is no better than guessing one value for all (rev-vdW-DF2 was 30% off, mostly too low, and misses). Without Au and Ag r²SCAN+rVV10's error is 32%, which would miss. The 31 on bare oxides and graphite were 18% off, which passes (rev-vdW-DF2 was 29% off, and misses). The 20 prefactors of desorption were 1.5 decades off, mostly too high, which only just passes, but is no better than guessing one value for all. The 16 free-energy barriers to a first reaction on metals were 26% off, mostly too low, which misses (rev-vdW-DF2 was 26% off, mostly too low, and misses). The 14 free-energy barriers to a layer's decomposition on metals were 51% off, mostly too high, which misses, and is no better than guessing one value for all (rev-vdW-DF2 was 50% off, and misses). The worst was four times too high, in a perfect layer that left its fragments no free site, and 3 more layers gave no value. The 10 chances that a precursor reacts at a collision were 4.2 decades off, too high in 8, which misses, and is no better than guessing one value for all (rev-vdW-DF2 was 4.0 decades off, too high in 8, and misses). About half of those references are our estimates from the dose that saturates a face, whereas the calculation is for its best site. The 12 chances that H₂ or CH₄ reacts at a collision with a metal were 1.6 decades off, too high in 12, which passes (rev-vdW-DF2 was 1.0 decades off, too high in 10, and passes). The 43 full layers' densities were 27% off, which misses. On metals the outcome was right for 42 of 43 molecules that react on heating, and 18 of 27 that leave whole, which misses. Another 5 of its slowest cases hadn't ended. No rate was checked for a precursor of Mo, Ru or Hf, on a native oxide, or for any precursor on a layer. The SiO₂ slab isn't in its lowest form. The values here count from the slab as it was prepared, unless they say otherwise.", "definitions": "Energies are electronic ones, in eV, with no zero-point term. A binding energy, a top and a reaction energy count from the surface and the molecule apart, and are negative where they lie lower. A reaction's top is its highest saddle, or what stands in for one, and its products may lie higher still. Its barrier is that top above the whole molecule's bound state, as it's given. No barrier was searched between that state and the gas or a path's start, so the desorption barrier is taken as the binding's size. A reaction's values are those of the site where its path was followed, and its product may lie lower at another. A table of the fastest reaction's rates takes each method's own fastest at each temperature. But on a layer each reaction's way in from the gas was followed too, and gives the top where it's the harder step. A layer's loss counts from the intact layer, with any co-reactant apart. It's that of one of the better-held molecules, so a weaker one may go sooner, and the last ones later. A method that has no value for it is given r²SCAN+rVV10's in the fates. Those and the uptakes are a freshly dosed layer's, before any co-reactant. A star marks what is bound to the surface, and ·H a molecule or ligand that has taken up a hydrogen.", "rates": {"about": "Rates are by transition-state theory, from each named method's energies on r²SCAN+rVV10's structures, with a value for each temperature. The spread is the range of the methods' logarithms. rev-vdW-DF2 and optB88-vdW are close kin, so their agreement shows little. Gases are ideal, with their translation, rigid rotation, symmetry number and spin. Calculated vibrations are r²SCAN+rVV10's harmonic ones, of the whole molecule and of the surface's light atoms that it engages. A small imaginary one counts as real, and any under 50 cm⁻¹ is raised to that. Estimated vibrations come from a rule of ours, which turns a gas's rigid motions into soft vibrations and is fitted to calculated ones, so their prefactors are only typical ones. On 919 calculated states, most of them outside that fit, it misses the free energy's thermal part by 12% on average (about 13-fold in a rate at 280 °C), and by far more with bulky ligands, so it's shifted to match a like calculated state where there is one. For a bulky precursor that is bonded or reacting on an insulator's layer, that shift instead comes from fits of ours to how tightly its structure is held, made on about 4,000 calculated states. With each face left out in turn, they miss those states' thermal part by 5% on average (about threefold in a rate at 250 °C). They're less sure in the most crowded states, and at a top that is no saddle. On a conductor's layer the same fits are used, and are less sure, since they were made on insulators. They're corrected there by half of their mean miss on the clean face, for that precursor or else for others. Every site is taken to cover 0.2 nm², to match the calculated one, to ignore its neighbours and to trap each molecule that strikes it while it's empty. Desorption follows from that by detailed balance. “At once” marks a constant over kT/h, about 10¹³ s⁻¹, where this theory fails and no spread is given. A reaction's rate is how fast an unreacted site is converted for good, if that were its only reaction. A product can fall back until its by-product leaves, or until a further step uses it up, which is assumed to take a second. Only the time that a site spends unreacted is counted, so a rate can exceed that step's. A layer's group that leaves as a molecule counts as lost only once it's in the gas. An H atom that splits off an arriving molecule on a metal is assumed not to return. The rate includes the wait for a molecule, so it can't exceed the collisions, and methods that all reach that limit may still differ on the barrier. Tunnelling, other conformers and a weakly bound molecule's free gliding are left out, so the spread isn't the whole error. These are single steps on an ideal face, and not rates of growth.", "celsius": [150, 250, 350], "pressures_Pa": {"precursor": 10, "inhibitor": 100, "co-reactant": 100}}, "surfaces": {"TiN(100)": {"is": "bare TiN(100)", "work_function_eV": {"r²SCAN+rVV10": 2.79}}, "SiO₂": {"is": "amorphous SiO₂ with 4.1 OH per nm²", "note": "This is one patch of 1.5 nm² of one glass, whose sites differ from each other and from other patches'. It has strained small rings, and hollows about 5 Å deep.", "its_form_here": "These are the values of another form of the surface, 0.02 eV below the prepared one in r²SCAN+rVV10, to which it relaxed once a molecule was taken off.", "slab's_band_edges_from_the_vacuum_eV": {"r²SCAN+rVV10": {"highest_filled": -7.92, "lowest_empty": -1.73}, "HSE06-D3(BJ)": {"highest_filled": -8.86, "lowest_empty": -1.55}}}}, "precursor_on_the_clean_surfaces": {"TiN(100)": {"cell": "1.16 nm², 104 atoms before the gas, 3×3 k-points and 540 eV", "whole_molecule": {"held_by": "2 bonds between its C and the face's Ti and 3 bonds between its O and the face's Ti", "shortest_distances_Å": {"its C to the face's Ti": 2.13, "its O to the face's Ti": 2.13}, "its_most_stretched_bond": "C–O, by 8%", "bader_charge_of_the_bound_molecule_e": -1.15, "binding_energy_eV": {"r²SCAN+rVV10": -1.53, "rev-vdW-DF2": -1.04, "optB88-vdW": -1.26, "spread": "0.49 eV (32%)"}, "vibrations": "calculated", "desorption": {"log10_prefactor_per_second_at_250_C": 19.3, "log10_rate_constant_per_second": {"r²SCAN+rVV10": [1.7, 7.4], "rev-vdW-DF2": [7.6, 9.9, 11.4], "optB88-vdW": [5.0, 7.8, 9.6]}}}, "fastest_reaction_by_r²SCAN+rVV10_at_250_C": {"equation": "Ru(tmm)(CO)₃ → Ru(tmm)(CO)₂* + CO*", "doubts": ["Some of these results are doubtful; see the notes after them."], "sort": "scission of its Ru–CO bond", "lengths_at_its_top_Å": {"Ru–C, parting": 2.74}, "bader_charge_of_the_gas's_atoms_at_its_end_e": -1.15, "reaction_energy_eV": {"r²SCAN+rVV10": -1.75, "rev-vdW-DF2": -1.32, "optB88-vdW": -1.57, "spread": "0.43 eV (25%)"}, "vibrations": "calculated", "log10_prefactor_per_second_at_250_C": 13.1, "notes_on_the_results": {"doubts": ["By r²SCAN+rVV10 at 250 °C its product mostly falls back, so its rate rests on the assumed further step, and would be higher if that is quicker, as when its parts move apart on the metal or one of them desorbs.", "Its reaction energy is that of a lower form of the product, to which no way was calculated."]}}, "other_reactions": [{"equation": "Ru(tmm)(CO)₃ → RuC₇H₆O₃*, with new covalent bonds", "r²SCAN+rVV10": {"reaction_energy_eV": -1.32}, "notes_on_the_results": {"doubts": ["At 250 °C its product mostly falls back."]}}, {"equation": "Ru(tmm)(CO)₃ → C₇H₅O₃Ru* + H*, by C–H scission, with the H going to the face's N", "r²SCAN+rVV10": {"reaction_energy_eV": 0.11}, "notes_on_the_results": {"doubts": ["At 250 °C its product mostly falls back."]}}]}, "SiO₂": {"cell": "1.45 nm², 101 atoms before the gas, 1×1 k-points and 540 eV", "whole_molecule": {"held_by": "1 hydrogen bond between its O and the face's H", "shortest_distances_Å": {"its O to the face's H": 2.04}, "bader_charge_of_the_bound_molecule_e": 0.04, "binding_energy_eV": {"r²SCAN+rVV10": -0.86, "rev-vdW-DF2": -0.73, "optB88-vdW": -1.06, "HSE06-D3(BJ)": -0.93, "ωB97M-V": -0.89, "spread": "0.33 eV (38%)"}, "vibrations": "calculated", "desorption": {"log10_prefactor_per_second_at_250_C": 17.6, "log10_rate_constant_per_second": {"r²SCAN+rVV10": [8.8, 10.5, 11.6], "rev-vdW-DF2": [10.3, 11.7, 12.7], "optB88-vdW": [6.3, 8.5, 9.9], "HSE06-D3(BJ)": [7.9, 9.8, 11.0], "ωB97M-V": [8.4, 10.2, 11.4], "spread": [4.0, 3.2]}}}, "fastest_reaction_by_r²SCAN+rVV10_at_250_C": {"equation": "O–H* + Ru(tmm)(CO)₃ → O–Ru(CO)₃(tmm·H)*", "doubts": ["Some of these results are doubtful; see the notes after them."], "sort": "addition of the face's O–H to its tmm ligand and its Ru", "lengths_at_its_top_Å": {"O–H, parting": 1.51, "H–C, forming": 1.3, "Ru–O, forming": 3.41}, "bader_charge_of_the_gas's_atoms_at_its_end_e": 0.73, "reaction_energy_eV": {"r²SCAN+rVV10": -1.23, "rev-vdW-DF2": -1.05, "optB88-vdW": -1.39, "HSE06-D3(BJ)": -1.19, "ωB97M-V": -1.33, "spread": "0.34 eV (28%)"}, "vibrations": "calculated", "log10_prefactor_per_second_at_250_C": 12.0, "notes_on_the_results": {"doubts": ["By r²SCAN+rVV10 at 250 °C its product mostly falls back, so its rate rests on the assumed further step, and would be higher if that is quicker.", "Its reaction energy is that of a lower form of the product, to which no way was calculated."]}}, "other_reactions": [{"equation": "Ru(tmm)(CO)₃ → Ru(tmm)(CO)₂* + CO", "doubts": ["Some of these results are doubtful; see the notes after them."], "r²SCAN+rVV10": {"reaction_energy_with_the_by_product_in_the_gas_eV": 0.93}, "notes_on_the_results": {"doubts": ["Its saddle is very loose, or another motion's."]}}]}}, "inhibitor_on_the_clean_surfaces": {"TiN(100)": {"cell": "1.16 nm², 104 atoms before the gas, 3×3 k-points and 510 eV", "whole_molecule": {"held_by": "no bond or hydrogen bond, going by distances", "shortest_distances_Å": {"its C to the face's Ti": 2.96}, "bader_charge_of_the_bound_molecule_e": 0.01, "binding_energy_eV": {"r²SCAN+rVV10": -0.8, "rev-vdW-DF2": -0.67, "optB88-vdW": -0.77, "spread": "0.13 eV (16%)"}, "vibrations": "calculated", "desorption": {"log10_prefactor_per_second_at_250_C": 16.1, "log10_rate_constant_per_second": {"r²SCAN+rVV10": [7.8, 9.4, 10.5], "rev-vdW-DF2": [9.4, 10.7, 11.6], "optB88-vdW": [8.1, 9.7, 10.7], "spread": [1.6, 1.3, 1.1]}}}, "fastest_reaction_by_r²SCAN+rVV10_at_250_C": {"equation": "pyrrole → NC₄H₄* + H*, by N–H scission, with the H going to the face's N", "doubts": ["Some of these results are doubtful; see the notes after them."], "sort": "scission of its N–H bond at the face's N", "lengths_at_its_top_Å": {"N–H, parting": 1.37, "H–N, forming": 1.22}, "bader_charge_of_the_gas's_atoms_at_its_end_e": -0.34, "reaction_energy_eV": {"r²SCAN+rVV10": -0.58, "rev-vdW-DF2": -0.33, "optB88-vdW": -0.45, "spread": "0.25 eV (43%)"}, "vibrations": "calculated", "log10_prefactor_per_second_at_250_C": 12.5, "notes_on_the_results": {"doubts": ["By r²SCAN+rVV10 at 250 °C its H could return within a second, so its rate holds only if that H is carried off."]}}, "other_reactions": [{"equation": "pyrrole → C₄H₄N* + H*, by C–H scission, with the H going to the face's N", "r²SCAN+rVV10": {"reaction_energy_eV": 0.3}, "notes_on_the_results": {"doubts": ["At 250 °C its product mostly falls back."]}}, {"equation": "pyrrole → C₄H₄N* + H*, by C–H scission, on the face's metal atoms", "r²SCAN+rVV10": {"reaction_energy_eV": -0.11}}]}, "SiO₂": {"cell": "1.45 nm², 101 atoms before the gas, 1×1 k-points and 540 eV", "whole_molecule": {"held_by": "1 hydrogen bond between its H and the face's O", "shortest_distances_Å": {"its H to the face's O": 1.99}, "bader_charge_of_the_bound_molecule_e": 0.05, "binding_energy_eV": {"r²SCAN+rVV10": -0.9, "rev-vdW-DF2": -0.86, "optB88-vdW": -1.03, "HSE06-D3(BJ)": -0.96, "ωB97M-V": -0.9, "spread": "0.17 eV (19%)"}, "vibrations": "calculated", "desorption": {"log10_prefactor_per_second_at_250_C": 16.2, "log10_rate_constant_per_second": {"r²SCAN+rVV10": [6.8, 8.6, 9.8], "rev-vdW-DF2": [7.3, 9.0, 10.1], "optB88-vdW": [5.2, 7.4, 8.8], "HSE06-D3(BJ)": [6.1, 8.0, 9.3], "ωB97M-V": [6.9, 8.7, 9.9], "spread": [2.1, 1.6, 1.3]}}}, "fastest_reaction_by_r²SCAN+rVV10_at_250_C": {"equation": "OH* + pyrrole → NC₄H₄* + H₂O", "doubts": ["Its top is the highest structure on the lowest way through all that DFT's search calculated, and may be no true saddle.", "Some of these results are doubtful; see the notes after them."], "sort": "condensation of its N–H with the face's O–H group", "lengths_at_its_top_Å": {"N–H, parting": 1.44, "Si–O, parting": 1.74, "H–O, forming": 1.1, "Si–N, forming": 2.23}, "vibrations": "calculated", "log10_prefactor_per_second_at_250_C": 11.6, "notes_on_the_results": {"doubts": ["An approximate top stands in for its transition state, so its rate is rough."]}}, "other_reactions": [{"equation": "pyrrole → NC₄H₄* + H*, by N–H scission, opening one of the face's Si–O bonds", "r²SCAN+rVV10": {"reaction_energy_eV": -0.05}}]}}, "inhibitor_layers": {"TiN(100)": {"form": "a layer of C₄H₄N from pyrrole, held by N–Ti bonds (pyrrole → C₄H₄N* + ½ H₂)", "molecules_in_the_cell": 7, "molecules_per_nm2": 3.9, "height_Å": 4.4, "bonds_to_the_face": {"C–Ti": {"for_each_molecule": 0.4, "mean_Å": 2.6}, "N–Ti": {"for_each_molecule": 1.0, "mean_Å": 2.07}}, "share_of_the_face_hidden_from_above": 0.86, "widest_opening_from_above_Å": 1.8, "widest_opening_with_one_missing_Å": 3.9, "energy_of_adding_the_first_eV": {"r²SCAN+rVV10": -1.28, "rev-vdW-DF2": -1.03, "optB88-vdW": -1.18, "spread": "0.25 eV (20%)"}, "loss_by_H₂": {"equation": "C₄H₄N* + H₂ → pyrrole + H*", "doubts": ["Some of these results are doubtful; see the notes after them."], "reaction_energy_with_the_by_product_in_the_gas_eV": {"r²SCAN+rVV10": 1.05, "rev-vdW-DF2": 0.96, "optB88-vdW": 1.14, "spread": "0.18 eV (17%)"}, "vibrations": "calculated", "log10_rate_per_molecule_per_second": {"r²SCAN+rVV10": [-6.4, -4.5, -3.2], "rev-vdW-DF2": [-6.9, -4.9, -3.6], "optB88-vdW": [-7.0, -5.0, -3.6], "spread": [0.6, 0.5, 0.4]}, "notes_on_the_results": {"doubts": ["A path with a saddle 0.15 eV lower was passed over, for its poorer product or its other stages.", "This is of H₂'s binding. The face has rearranged under the bound molecule, in that 1 of its Ti–C bonds parted. The binding includes that, and no barrier to it was searched for."]}}}, "SiO₂": {"form": "a layer of C₄H₄N from pyrrole, held by N–Si bonds, in place of some of the face's OH (pyrrole + OH* → C₄H₄N* + H₂O)", "molecules_in_the_cell": 4, "bonds_to_the_face": {"N–Si": {"for_each_molecule": 1.0, "mean_Å": 1.72}}, "share_of_the_face_hidden_from_above": 0.57, "widest_opening_from_above_Å": 4.4, "widest_opening_with_one_missing_Å": 6.9, "face's_protons_left_in_the_cell": {"O–H": 2}, "energy_of_adding_the_first_eV": {"r²SCAN+rVV10": 0.33, "rev-vdW-DF2": 0.31, "HSE06-D3(BJ)": 0.24, "ωB97M-V": 0.29}, "notes_on_the_results": {"doubts": ["By r²SCAN+rVV10 this form wouldn't be taken up in 100 s at 100 Pa and then stay for a second, between 100 and 300 °C, so the layer may not form.", "At 200 °C, with the inhibitor at 100 Pa and what it gives off at 0.1 Pa, this layer's free energy is about 1.1 eV a cell above that of the clean face, by r²SCAN+rVV10 and a lone molecule's thermal terms. So it would fill only with more of the inhibitor, or less of that gas."]}}}, "precursor_on_a_full_layer": {"TiN(100)": {"cell": "1.78 nm², with 223 atoms in the slab and its layer, 2×2 k-points and a cutoff of 540 eV", "not_searched": ["The clean face's reaction Ru(tmm)(CO)₃ → C₇H₅O₃Ru* + H*, by C–H scission, with the H going to the face's N wasn't searched here.", "The clean face's reaction Ru(tmm)(CO)₃ → RuC₇H₆O₃*, with new covalent bonds wasn't searched here."], "whole_molecule": {"held_by": "bonding of its O to the face's Ti", "shortest_distances_Å": {"its O to the face's Ti": 2.26}, "height_of_its_Ru_above_the_undisturbed_layer's_highest_heavy_atom_Å": 0.9, "bader_charge_of_the_bound_molecule_e": -0.05, "binding_energy_eV": {"r²SCAN+rVV10": -1.04, "rev-vdW-DF2": -0.8, "optB88-vdW": -1.1, "spread": "0.30 eV (29%)"}, "vibrations": "estimated", "desorption": {"log10_prefactor_per_second_at_250_C": 17.8, "log10_rate_constant_per_second": {"r²SCAN+rVV10": [6.2, 8.5, 9.9], "rev-vdW-DF2": [9.1, 10.7, 11.9], "optB88-vdW": [5.5, 7.9, 9.4], "spread": [3.6, 2.5]}}}}, "SiO₂": "It wasn't calculated, since this layer isn't shown to stay at any of these temperatures, by any of the methods."}, "precursor_on_a_layer_with_one_molecule_missing": {"TiN(100)": {"cell": "1.78 nm², with 214 atoms in the slab and its layer, 2×2 k-points and a cutoff of 540 eV", "doubts": ["Some of these results are doubtful; see the notes after them."], "not_searched": ["The clean face's reaction Ru(tmm)(CO)₃ → C₇H₅O₃Ru* + H*, by C–H scission, with the H going to the face's N wasn't searched here.", "The clean face's reaction Ru(tmm)(CO)₃ → RuC₇H₆O₃*, with new covalent bonds wasn't searched here."], "whole_molecule": {"held_by": "bonding of its O to the face's Ti", "shortest_distances_Å": {"its O to the face's Ti": 2.27}, "height_of_its_Ru_above_the_undisturbed_layer's_highest_heavy_atom_Å": 0.0, "bader_charge_of_the_bound_molecule_e": -0.08, "binding_energy_eV": {"r²SCAN+rVV10": -1.18, "rev-vdW-DF2": -0.85, "optB88-vdW": -1.19, "spread": "0.34 eV (29%)"}, "vibrations": "estimated", "desorption": {"log10_prefactor_per_second_at_250_C": 18.3, "log10_rate_constant_per_second": {"r²SCAN+rVV10": [5.2, 7.7, 9.4], "rev-vdW-DF2": [9.0, 10.8, 12.0], "optB88-vdW": [5.0, 7.6, 9.3], "spread": [4.0, 3.2, 2.7]}}}, "fastest_reaction_by_r²SCAN+rVV10_at_250_C": {"equation": "[C₄H₄N]* + Ru(tmm)(CO)₃ → [C₄H₄N]Ru(tmm)(CO)₂* + CO, where the inhibitor's group is in square brackets", "doubts": ["Some of these results are doubtful; see the notes after them."], "sort": "an attack at a lone pair of the inhibitor's N", "lengths_at_its_top_Å": {"Ru–C, parting": 2.81, "Ru–N, forming": 2.75}, "reaction_energy_with_the_by_product_in_the_gas_eV": {"r²SCAN+rVV10": 0.02, "rev-vdW-DF2": 0.24, "optB88-vdW": -0.07, "spread": "0.31 eV"}, "desorption_barrier_of_the_by_product_eV": "The products lie under 0.1 eV higher apart than where the path ended, which may be a strained state.", "vibrations": "estimated", "log10_prefactor_per_second_at_250_C": 11.6, "notes_on_the_results": {"doubts": ["Its saddle wasn't followed down to the reactants and the products."]}}, "other_reactions": [{"equation": "Ru(tmm)(CO)₃ → Ru(tmm)(CO)₂* + CO*", "doubts": ["Some of these results are doubtful; see the notes after them."], "notes_on_the_results": {"doubts": ["It rises to its products, with no saddle.", "At 250 °C its product mostly falls back.", "The search moved inhibitors by up to 2.3 Å across the face, and the energies include that. No barrier to those moves was calculated, so the layer may block more than this shows."]}}], "notes_on_the_results": {"doubts": ["The search moved inhibitors by up to 2.3 Å across the face, and the energies include that. No barrier to those moves was calculated, so the layer may block more than this shows."]}}, "SiO₂": "It wasn't calculated, since this layer isn't shown to stay at any of these temperatures, by any of the methods."}, "comparison": {"about": "These are calculated steps on ideal slabs, and no forecast of whether or where a film grows, even where the methods agree. A rule that we built on such steps called 22 of 50 published cases of selective deposition rightly (44%), where always saying “no selectivity” gets 25. What follows comes from the same states as the rates above. The precursor's uptake is how often an empty site gains it for at least a second. Where the bound molecule stays that long, every collision is assumed to count, less any that a calculated saddle before that state turns back. Otherwise it's the collisions times the chance of its likeliest reaction that leaves its central atom there. It has a range where a product can fall back or carry that atom off, or where the whole molecule, if it ignored its neighbours, would fill most sites but leaves within a second, as the further step that uses that state up takes a second or no time. Where r²SCAN+rVV10 has a by-product leave within that second, its calculated exit is the further step, and gives no range. By our own criterion the inhibitor stays where a lone molecule takes the layer's form within 100 s at 100 Pa, and then can't return to the gas within a second. A form that loses an H to a metal, or an acidic one to a bare metallic nitride's N or a metal's adsorbed O (whose hop to the metal is assumed), stays instead unless it's over 0.2 eV uphill in free energy, with that H adsorbed or gone as H₂ at 0.1 Pa, and always where we lack the H's energy. The layer is then taken to be complete, unless heat removes one of its molecules, or takes one over the top of a scission on a metal (other than a β hydrogen's), within a second, which may only thin it, and the precursor then has no rate. Nor has it where a form that wouldn't last crosses such a top, or loses one of two fragments other than H, sooner than it returns to the gas. Otherwise, where no form stays the surface is taken to be clean, though a few molecules may still break there, and where only another form does, whose layer wasn't calculated, the precursor has no rate. A layer is full by our own cut-off on what a further molecule gains, and a missing molecule's site is as it was before the inhibitor came. Further bonds, cross-links and reactions of a molecule's leftover ligands are left out, and only a few sorts of loss were searched. A form that has given off a by-product is assumed not to return, though on a hydroxylated oxide it might, by taking a neighbouring OH's proton.", "the_inhibitor's_fate": {"TiN(100)": {"note": "These leave out its decomposition, which has no calculated rate.", "r²SCAN+rVV10": ["stays unless it decomposes", "stays unless it decomposes", "stays unless it decomposes"], "rev-vdW-DF2": ["stays unless it decomposes", "stays unless it decomposes", "stays unless it decomposes"], "optB88-vdW": ["stays unless it decomposes", "stays unless it decomposes", "stays unless it decomposes"]}, "SiO₂": {"r²SCAN+rVV10": ["reacts too slowly to stay", "reacts too slowly to stay", "reacts too slowly to stay"], "rev-vdW-DF2": ["reacts too slowly to stay", "reacts too slowly to stay", "reacts too slowly to stay"], "optB88-vdW": ["reacts too slowly to stay", "reacts too slowly to stay", "reacts too slowly to stay"], "HSE06-D3(BJ)": ["reacts too slowly to stay", "reacts too slowly to stay", "reacts too slowly to stay"], "ωB97M-V": ["reacts too slowly to stay", "reacts too slowly to stay", "reacts too slowly to stay"]}}, "log10_of_the_precursor's_uptake_on_TiN(100)_over_that_on_SiO₂": {"without the inhibitor": {"r²SCAN+rVV10": [7.6, "6.8 to 8.0", "3.2 to 9.5"], "rev-vdW-DF2": ["5.3 to 7.1", "2.6 to 7.3", "0.3 to 8.0"], "optB88-vdW": ["1.8 to 5.7", "-0.4 to 6.8"]}}, "at_250_C": {"the inhibitor": "By r²SCAN+rVV10, on TiN(100) the inhibitor stays unless it decomposes, and on SiO₂ it reacts too slowly to stay. On TiN(100) the layer's form lasts only if the H that it loses is carried off. On TiN(100) no rate is given for the layer's loss by heat. On SiO₂ the inhibitor's own barrier is rough, as its top is no saddle.", "without the inhibitor": "By r²SCAN+rVV10, on TiN(100) the precursor is taken up by reacting (Ru(tmm)(CO)₃ → Ru(tmm)(CO)₂* + CO*), at about 10^3 s⁻¹, or at about 10^4 s⁻¹ if the product of another path (Ru(tmm)(CO)₃ → RuC₇H₆O₃*, with new covalent bonds), which can fall back, is used up at once. On SiO₂ the precursor is taken up by reacting (O–H* + Ru(tmm)(CO)₃ → O–Ru(CO)₃(tmm·H)*), at about 10^-4 s⁻¹. Its calculated uptake is at least tenfold faster on TiN(100) by all 3 methods."}}, "run_times": {"about": "Measured hours of all the calculations that this pair draws on, most of which other records share. A card is a GPU.", "programs": ["dft", "dft", "PET-MAD-S 1.6.0", "simple-dftd3 1.7"], "r²SCAN+rVV10": {"core_hours": 1526.68}, "rev-vdW-DF2": {"core_hours": 152.04}, "optB88-vdW": {"core_hours": 184.13}, "HSE06-D3(BJ)": {"core_hours": 10.73, "card_hours": 0.1}, "ωB97M-V": {"core_hours": 18.32, "card_hours": 0.21}, "searches, and other runs": {"core_hours": 590.09, "card_hours": 0.3}}}